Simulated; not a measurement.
{"formula": "Ca2Pd4GeP3", "space_group": "P-4m2", "property": "optical response and colour of a metal", "method": {"name": "r²SCAN", "program": "dft", "known_error": "In our tests on 21 metals, its reflectance near 633 nm missed the measured one by 4 percentage points in the median, but by 19 to 28 in copper, TiN and AuAl₂, and in an earlier test by 38 in VN."}, "notes": ["The spectrum is that of independent particles, without local fields or spin–orbit coupling. The free electrons' damping isn't calculated, but taken as 0.1 eV. The transitions between bands are smeared by 0.1 eV, and their lifetimes, which would smooth peaks and dips, are left out.", "A reflectance is a flat surface's at normal incidence, and the colour is that of its mirror reflection in daylight. They and ε are means over polarisations. The film is free-standing and has that mean ε, and the sunlight is AM1.5G. The sphere is far smaller than the wavelength, and a value for a range is a mean over photon energy. The dip is the lowest clear local minimum from 390 to 750 nm, and its place is only rough.", "The lowest plasmon is taken as the first energy at which ε₁ rises through zero with an ε₂ under 2, or under 5 if that zero is sharp. The strongest peak of energy loss can lie far higher. Over 8 eV ε₁ often grazes zero, so the plasmon can be many eV wide, and another zero could have counted. Its energy hasn't been tested against measurement."], "structure": {"cell": {"a": 4.157, "c": 10.125}, "sites": [["Ca", "2g", 0, 0.5, 0.2444], ["Pd", "1a", 0, 0, 0], ["Pd", "1b", 0.5, 0.5, 0], ["Pd", "2g", 0, 0.5, 0.6362], ["Ge", "1c", 0.5, 0.5, 0.5], ["P", "1d", 0, 0, 0.5], ["P", "2g", 0, 0.5, 0.8675]], "relaxed_in": "r²SCAN", "starting_structure": "a calculated one from the Alexandria database"}, "values": {"unscreened_plasma_energy_of_free_electrons_eV": 4.43, "least_unscreened_plasma_energy_over_polarisations_eV": 4.2, "polarisation_of_plasmon_and_onset": "none, as they are those of the mean ε", "lowest_plasmon_eV": 16.65, "interband_onset_eV": null, "reflectance_percent": {"450 nm": 36, "550 nm": 58, "633 nm": 64, "650 nm": 65}, "permittivity_at_633_nm": {"ε1": -8.5, "ε2": 11}, "dip_in_reflectance": {"wavelength_nm": 410, "reflectance_percent": 23}, "interband_ε2": {"0.5 eV": 59, "0.75 eV": 39, "1 eV": 29, "1.25 eV": 23, "1.5 eV": 20, "2 eV": 10, "3 eV": 4.3, "5 eV": 6.7}, "plasmonic_quality_−ε1/ε2_at_633_nm": 0.75, "colour_CIELAB": {"L*": 81, "a*": -4, "b*": 22, "C*": 22}, "sunlight_absorbed_by_an_opaque_piece_percent": 39, "daylight_through_a_10_nm_film_percent": 44, "width_of_hyperbolic_range_eV": 0.0, "absorption_of_a_small_sphere_in_water_um2_per_um3": {"400 to 700 nm": 33, "700 to 1350 nm": 5.6}, "mean_interband_ε2_from_800_to_2500_nm": 32}, "ground_state": {"method": "r²SCAN", "program": "dft", "energy_above_hull_meV_per_atom": 96, "magnetic_order": "none"}, "notes_on_the_results": {"notes": ["The free electrons' plasma energy is 4.43 eV (4.5 across c and 4.2 along c). The mean ε₁ first rises through zero at 2.83 eV, but with an ε₂ of 4.1 that is too damped to count as a plasmon. With such a loss a zero counts only if its width is under a fifth of its energy, and this one's width is 0.71 eV. The lowest zero that is sharp, or has little loss, is the plasmon at 16.65 eV. By axis, the lowest plasmons are: none under 8 eV (a zero at 2.76 eV is too damped) across c and 2.97 eV along c.", "Up to 8 eV, the mean ε₂ of the transitions between bands has a local peak of 8.0 at 3.7 eV. It is already over 1 at 0.3 eV, the lowest energy that is looked at, so no onset is given. A clear window, in which it stays under 1 just above the plasmon, is looked for only where the plasmon lies under 5 eV.", "At 633 nm, depending on the polarisation, it reflects 63% across c and 66% along c, a contrast of 3 points.", "Between 0.5 and 5 eV, a small sphere of it in water absorbs with its most prominent peak at 2.71 eV, where its cross-section for each volume is 54 μm² per μm³ and ε is −3.1 + 3.7i for the polarisation that absorbs most. The sphere's plasmon needs ε₁ near −3.5 and a small ε₂.", "From 5.95 eV to 6.49 eV, ε₁ is negative for one polarisation and positive for another, and that is the widest of several such stretches. But to count as hyperbolic it has to be larger in size than ε₂ in both, and no such range is 0.05 eV wide. Within that stretch it comes nearest at 6.24 eV, where ε is 1.2 + 6.3i across c and −0.31 + 5.7i along c."]}, "run_times": {"this_property": ["r²SCAN single point with independent-particle optics (10 atoms, 384 k-points, 192-point k-mesh for the optics, 145 bands, k·p interpolation between the k-points): 1.8 min on 4 vCPUs (AMD EPYC)."]}}